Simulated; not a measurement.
{"formula": "Ba2NbWO6", "space_group": "Fm-3m", "property": "surface energy and band edges", "of": {"face": "(1 1 0)", "termination": "half a plane of O, with Ba2NbWO2 at 1.45 Å beneath it as cut"}, "method": {"name": "r²SCAN+U (U = 3 eV on W) on a slab, with HSE06 for the band edges that are marked so", "program": "dft", "known_error": "Magnets with a gap are untested, and on ten faces of other crystals ionisation energies were on average 0.8 eV too low in r²SCAN and 0.4 eV off in HSE06, and up to 1.7 and 1.1 too low. No slab in those tests had a U."}, "notes": ["The slab was started in the crystal's magnetic order, and no other was tried at the face.", "The band edges are the crystal's own, and leave out the face's states in the gap.", "The moments are sizes, for each element's outermost atoms, however deep those lie. Each is within a sphere whose radius is about 0.4 of its atom's shortest bond, so a change in that bond at the face changes the value by that alone.", "The cut leaves half of one plane on each side, and a face that ends in a whole plane can have very different values.", "The cut breaks 25.1 Ba–O (2.91 Å), 4.2 Nb–O (2.00 Å) and 4.2 W–O (2.11 Å) bonds per nm², for the two new faces together.", "With a U, the d or f electrons at a face may have several states, and no other was sought.", "The slab is bare and stoichiometric. A learned potential (PET-OMat) chose its cut and starting positions, from which r²SCAN+U relaxed it, with its middle held. A reconstruction may have been missed.", "The values leave out spin–orbit coupling.", "The remaining notes are on the crystal's structure and ground state.", "The gap in r²SCAN+U may be too narrow, but a U on Mo or W can also open a gap in a crystal that is really a metal.", "The magnetic orders were compared without spin–orbit coupling, which is strong on W, and can change which is lowest.", "r²SCAN+U can choose the wrong magnetic order, or give one to a crystal that really has none."], "caution": "Some of these results are doubtful; see the notes after them.", "structure": {"cell": {"a": 8.22}, "sites": [["Ba", "8c", 0.25, 0.25, 0.25], ["Nb", "4a", 0, 0, 0], ["W", "4b", 0.5, 0.5, 0.5], ["O", "24e", 0.2435, 0, 0]], "relaxed_in": "r²SCAN+U (U = 3 eV on W)", "starting_structure": "a calculated one from the Alexandria database", "slab": {"atoms": 60, "thickness_A": 17.4, "surface_cell": {"a": 5.82, "b": 8.21, "gamma": 90.0}}}, "values": {"surface_energy_J_per_m2": 1.48, "ionisation_energy_eV": 4.06, "electron_affinity_eV": 3.27, "ionisation_energy_hse06_eV": 3.77, "electron_affinity_hse06_eV": 3.42, "gap_at_face_eV": 0.64, "filled_surface_states_above_valence_top_eV": 0.15, "tensile_surface_stress_averaged_over_directions_N_per_m": 0.7, "outer_atoms_move_out_from_slab_middle_A": {"O": -0.26}, "moment_within_spheres_of_topmost_atoms_μB": {"W": 0.94}, "their_moment_within_spheres_in_the_crystal_μB": {"W": 1.33}}, "ground_state": {"method": "r²SCAN+U", "program": "dft", "energy_above_hull_meV_per_atom": 30, "magnetic_order": "antiferromagnetic"}, "notes_on_the_results": {"notes": ["Those differ slightly, which adds to the error of any difference between the runs, and can by itself fail a check.", "The surface stress isn't converged with thickness: a thinner slab gives 0.4 N/m.", "The remaining notes are on the crystal's structure and ground state.", "The lowest calculated mixture of competing phases rests on the fitted energy of W, with which that metal's compounds are usually off by 0.1 eV for each of its atoms, and seldom by over 0.3. Alloys and other metal-rich compounds of W are left out in r²SCAN+U, and one of them might lower the mixture."]}, "run_times": {"this_property": ["The learned potential PET-OMat, first guess at the structure, which DFT may not use (20 atoms): 14 s on 4 vCPUs (AMD EPYC).", "The learned potential PET-OMat, screening and relaxations of candidate slabs, 4 runs: from 81 s (at most 96 atoms, 1 face) to 4.1 min (at most 200 atoms, 2 faces) on 16 vCPUs (Intel Xeon), summing to 10 min.", "r²SCAN+U single point, 2 runs (60 atoms, spin-polarised, cell with vacuum): 5.2 min (25 k-points) and 32 min (100 k-points) on 16 vCPUs (Intel Xeon).", "r²SCAN+U single point, 3 runs (20 atoms, spin-polarised): from 25 s (5×5×5 k-mesh) to 48 s (120 k-points) on 4 vCPUs (Intel Xeon), summing to 2.0 min.", "r²SCAN+U single point, 16 runs (spin-polarised): from 28 s (40 atoms, 6 k-points, cell with vacuum) to 19 min (100 atoms, 15 k-points, cell with vacuum) on 16 vCPUs, summing to 82 min.", "r²SCAN+U relaxation in a fixed cell, 10 runs (spin-polarised, cell with vacuum): from 86 s (40 atoms, 12 k-points, 7 steps) to 23 min (100 atoms, 12 k-points, 16 steps) on 16 vCPUs (Intel Xeon), summing to 65 min.", "HSE06 single point with band energies (20 atoms, 32 k-points, bands at 1 k-point, spin-polarised): 31 s on 16 vCPUs (AMD EPYC).", "PBEsol+U single point (20 atoms, 8 k-points, spin-polarised): 7 s on 4 vCPUs (AMD EPYC).", "HSE06 single point, 5 runs (spin-polarised): from 19 s (20 atoms, 32 k-points) to 16 min (60 atoms, 8 k-points, cell with vacuum) on 16 vCPUs, summing to 39 min.", "r²SCAN+U single point with band energies, 2 runs (20 atoms, bands at 1 k-point, spin-polarised): 18 s (32 k-points) and 23 s (64 k-points) on 4 vCPUs (Intel Xeon).", "r²SCAN+U single point with band energies, 2 runs (spin-polarised, cell with vacuum): 5.2 min (60 atoms, 20 k-points, bands at 22 k-points) and 7.3 min (100 atoms, 15 k-points, bands at 18 k-points) on 16 vCPUs (Intel Xeon).", "Together these used 66 vCPU-hours.", "These runs were for 5 cuts of its faces together."]}}